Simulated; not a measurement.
{"formula": "VFeCoRu", "space_group": "Pmmm", "property": "orbital make-up of the electronic states", "method": {"name": "r²SCAN, with Löwdin's projections of the states", "program": "our DFT code", "known_error": "In our tests on 61 crystals, our DFT code and VASP agreed within 0.05 eV on a centre and 1 point on a share nine times in ten, but another choice of orbitals often changes a share by 10 to 60% of itself, and typically moves a centre by 0.1 eV, or by 0.3 for an early metal's d and 0.7 for a metal's p."}, "notes": ["Our DFT code projects the states on free atoms' orbitals, made orthogonal by Löwdin's method, and our own script averages over energy, so counts and shares are approximate.", "A shell's centre is the mean energy of the middle 80% of its filled states, over all its element's atoms, and its marks are the means around their 10% and 90% points. Its count includes its share of the bonds, so a formally empty shell has one too.", "Energies are from the Fermi level, and states are counted down to −12 eV, or −17 for V 3d. A shell may have gaps between its marks, so its centre is a mean and needn't be a level. Weight in a distant band can pull a mark far out, and the centre too.", "Densities of states are of both spins, and are converged to about 5%, except beside narrow peaks and in dips. Those at the Fermi level are averaged over about 0.1 eV, so beside a steep edge they take in its tail.", "The rest of the states lies in shells that aren't named, such as most elements' outer s, or in no orbital, as between the atoms. Most metals' empty p shells aren't projected on, so their neighbours' counts and shares take in part of that weight.", "The remaining notes are on the crystal's structure and ground state.", "r²SCAN puts the magnetic metals Cr, Fe and Co too low in energy beside many of their compounds, so one that has been made can seem unstable, most of all where that element is among its competing phases.", "r²SCAN can give a metal moments that are too large, or that the real one lacks, and can choose the wrong order."], "caution": "The crystal's structure or ground state is in some doubt; see the notes after the results.", "values": {"filled_shells": {"V 3d": {"electrons_per_atom": 3.9, "centre_eV": -2.55, "lower_mark_eV": -4.9, "upper_mark_eV": -0.4}, "Fe 3d": {"electrons_per_atom": 6.5, "centre_eV": -3.73, "lower_mark_eV": -5.5, "upper_mark_eV": -1.6}, "Co 3d": {"electrons_per_atom": 7.7, "centre_eV": -2.82, "lower_mark_eV": -4.7, "upper_mark_eV": -1.4}, "Ru 4d": {"electrons_per_atom": 7.4, "centre_eV": -3.39, "lower_mark_eV": -5.4, "upper_mark_eV": -1.4}}, "states_at_the_fermi_level_per_eV_per_atom": 0.62, "mean_states_per_eV_per_atom_in_ranges_from_the_fermi_level": {"−1.5 to 0 eV": 0.64, "−0.3 to 0 eV": 0.52, "0 to 0.3 eV": 0.83, "0 to 1.5 eV": 1.47}, "shares_at_the_fermi_level_percent": {"V 3d": 44, "Fe 3d": 19, "Ru 4d": 18, "Co 3d": 10, "the rest": 10}, "states_at_the_fermi_level_per_eV_per_atom_of_its_element": {"V 3d": 1.08, "Fe 3d": 0.47, "Co 3d": 0.23, "Ru 4d": 0.43}}, "structure": {"cell": {"a": 2.96, "b": 4.02, "c": 4.226}, "sites": [["V", "1a", 0, 0, 0], ["Fe", "1g", 0, 0.5, 0.5], ["Co", "1d", 0.5, 0, 0.5], ["Ru", "1f", 0.5, 0.5, 0]], "relaxed_in": "r²SCAN", "starting_structure": "a calculated one from the Alexandria database"}, "ground_state": {"method": "r²SCAN", "program": "our DFT code", "energy_above_hull_meV_per_atom": 137, "magnetic_order": "ferromagnetic"}, "notes_on_the_results": {"notes": ["Within 1.5 eV of the Fermi level the density of states, per eV and atom and averaged over about 0.1 eV, is highest (2.29) at +1.35 eV. Within 1.5 eV of the Fermi level it is lowest (0.43) at −0.65 eV.", "The remaining notes are on the crystal's structure and ground state.", "The crystal's relaxation moved far from the starting structure."]}, "run_times": {"this_property": ["Our DFT code, r²SCAN single point with density of states (4 atoms, 972 k-points, 5,632-point k-mesh for the density of states, spin-polarised): 75 s on 16 vCPUs (Intel Xeon)."]}}